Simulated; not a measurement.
{"formula": "CuSO4", "space_group": "C2/c", "property": "lattice thermal conductivity", "of": {"temperature_K": 300}, "method": {"name": "the phonons' Boltzmann equation with three-phonon, four-phonon and isotope scattering but none by spins, and wave-like tunnelling between branches, on forces from r²SCAN", "program": "The DFT code, phono3py 4.13 and FourPhonon 1.3, with our own scripts for the force constants", "known_error": "In our test of r²SCAN near 300 K on 44 crystals that are bonded in three dimensions, it lay typically 13% above single crystals' measured values and 50% above polycrystals', and one in ten was off by a factor of 2. None of those was a metal or a magnet, or held hydrogen."}, "notes": ["The crystal is taken as perfectly ordered, and any mixing of its elements on one kind of site, as in a solid solution, would usually lower the conductivity, and greatly if their masses differ widely.", "The conductivity is a mean over directions, for the perfect lattice as it is at 0 K, whether or not that survives to this temperature.", "The force constants were fitted to the forces in 118 randomly displaced supercells, with Born charges found by perturbation theory with PBEsol+U, on the crystal as relaxed in that, with a U of 7 eV on Cu.", "The forces are those of the antiferromagnetic state that was calculated, at 0 K. Heat that the spins carry is left out, and so is their scattering of phonons. That scattering would lower the lattice's part, above all where the spins are disordered. In our test at 300 K, MnF₂, MnO and MnTe, and NiO and Fe₂O₃ with a U, came out at 0.7 to 1.4 times their measured conductivities, but Cr₂O₃ at 3.4 times.", "The strongest bonds set the cubic forces' share, which says little of a loosely held atom.", "The carriers' medians are weighted by the heat that each mode carries, and that of the free path needn't be the product of the other two. These medians follow whichever modes still carry the heat, so more scattering can raise them.", "The carriers' speed along a direction is only its part that way, and the figures that name no direction are of the mean.", "Branches are counted from the lowest at each wavevector.", "The phonons' mesh has 630 wavevectors, and a listed mode's share of the heat is that of all its equivalent wavevectors together. The modes nearest Γ also stand for the longer waves that the mesh misses, so their shares, and those of the lowest frequencies, depend on the mesh. The four-phonon rates are sampled at random, so the lifetime and share of a mode that is scattered mostly that way can be far off.", "Tunnelling between branches is in the conductivity, and is left out of the shares of the heat and of the medians.", "An element's sites are numbered in the order in which the structure lists them.", "The heat capacity and the diffusivity too are the vibrations' alone.", "Wavevectors q are in the reciprocal axes of the conventional cell.", "The remaining notes are on the crystal's structure and ground state.", "r²SCAN can choose the wrong magnetic order, or give one to a crystal that really has none."], "caution": "The crystal's structure or ground state is in some doubt; see the notes after the results.", "structure": {"cell": {"a": 7.618, "b": 5.432, "c": 7.477, "beta": 97.14}, "sites": [["Cu", "4c", 0.25, 0.25, 0], ["S", "4e", 0, 0.0881, 0.25], ["O", "8f", 0.0219, 0.243, 0.091], ["O", "8f", 0.1623, 0.0637, 0.7871]], "relaxed_in": "r²SCAN", "starting_structure": "a calculated one from the Alexandria database"}, "values": {"conductivity_W_per_m_K": 5.1, "conductivity_by_axis_W_per_m_K": {"a": 7.8, "b": 2.5, "c": 5.2}, "principal_conductivities_W_per_m_K": [2.5, 5.0, 7.9], "isotopically_pure_conductivity_W_per_m_K": 5.1, "conductivity_in_100_nm_grains_W_per_m_K": 3.6, "conductivity_by_axis_within_one_100_nm_grain_W_per_m_K": {"a": 5.4, "b": 1.8, "c": 3.8}, "frequency_below_which_heat_is_carried_in_100_nm_grains_cm-1": {"50%": 63, "90%": 231}, "percent_of_heat_by_the_lowest_three_branches_in_100_nm_grains": 64, "lattice_thermal_diffusivity_mm2_per_s": 2.4, "isochoric_heat_capacity_MJ_per_m3_K": 2.1, "heat_carriers": {"median_free_path_nm": 32, "median_speed_km_per_s": 2.9, "median_lifetime_ps": 9.7, "percent_of_heat_capacity_that_carries_half_the_heat": 1.1}, "heat_carriers_along_the_best_direction": {"median_speed_km_per_s": 2.6, "median_lifetime_ps": 11, "percent_of_heat_capacity_that_carries_half_the_heat": 0.64}, "heat_carriers_along_the_worst_direction": {"median_speed_km_per_s": 1.6, "median_lifetime_ps": 11, "percent_of_heat_capacity_that_carries_half_the_heat": 0.58}, "frequency_below_which_heat_is_carried_cm-1": {"50%": 50, "90%": 185}, "percent_of_heat_by_frequency_cm-1": {"0 to 50": 49, "50 to 100": 26, "100 to 150": 12, "150 to 200": 4, "200 to 250": 3, "250 to 300": 2, "over 300": 4}, "percent_of_heat_by_branch": {"1": 27, "2": 24, "3": 23, "4": 3, "5": 5, "6": 4, "7 to 36": 14}, "modes_that_carry_the_most_heat": [{"branch": 1, "at": "q = (0, 1/9, 1/7)", "equivalent_wavevectors": 4, "frequency_cm-1": 13, "speed_km_per_s": 2.9, "lifetime_ps": 72, "percent_of_heat": 3.0}, {"branch": 3, "at": "q = (1/5, 0, 0)", "equivalent_wavevectors": 2, "frequency_cm-1": 46, "speed_km_per_s": 5.2, "lifetime_ps": 25, "percent_of_heat": 2.7}, {"branch": 3, "at": "q = (0, 0, 1/7)", "equivalent_wavevectors": 2, "frequency_cm-1": 30, "speed_km_per_s": 5.3, "lifetime_ps": 34, "percent_of_heat": 2.6}, {"branch": 1, "at": "q = (1/5, 1/9, 0)", "equivalent_wavevectors": 4, "frequency_cm-1": 19, "speed_km_per_s": 3.1, "lifetime_ps": 39, "percent_of_heat": 2.3}, {"branch": 2, "at": "q = (1/5, 1/9, 0)", "equivalent_wavevectors": 4, "frequency_cm-1": 38, "speed_km_per_s": 3.9, "lifetime_ps": 23, "percent_of_heat": 2.1}, {"branch": 1, "at": "q = (1/5, 1/9, 1/7)", "equivalent_wavevectors": 4, "frequency_cm-1": 24, "speed_km_per_s": 4.0, "lifetime_ps": 26, "percent_of_heat": 2.0}, {"branch": 2, "at": "q = (1/5, 0, 0)", "equivalent_wavevectors": 2, "frequency_cm-1": 31, "speed_km_per_s": 3.5, "lifetime_ps": 36, "percent_of_heat": 1.8}, {"branch": 2, "at": "q = (0, 0, 1/7)", "equivalent_wavevectors": 2, "frequency_cm-1": 21, "speed_km_per_s": 3.2, "lifetime_ps": 66, "percent_of_heat": 1.8}], "heat_capacity_weighted_anharmonic_linewidth_percent_of_frequency": 2.6, "cubic_forces_at_classical_thermal_displacements_percent_of_harmonic": 14, "four_phonon_percent_of_heat_carrying_phonons_scattering": 22, "tunnelling_percent_of_conductivity": 6}, "ground_state": {"method": "r²SCAN", "program": "dft", "energy_above_hull_meV_per_atom": 6, "magnetic_order": "antiferromagnetic"}, "notes_on_the_results": {"notes": ["The direction of the lowest principal value lies along b.", "The conductivity would be 34% higher without four-phonon scattering, and unchanged in the relaxation-time approximation.", "Our own correction for the longest sound waves, which phono3py's mesh samples poorly, gives 13% of the conductivity.", "The grains' walls are taken to scatter every phonon. The conductivity in grains includes 0.30 W/(m K) of tunnelling, which was calculated again with the walls' scattering added to the modes' widths. The values by axis within one grain include tunnelling.", "Tunnelling isn't calculated again for the mean values without four-phonon scattering and with one isotope of each element, but is held at 0.30 W/(m K).", "By the fitted force constants, the lowest optical mode at Γ is 116 cm⁻¹, moving the atoms mostly along b, with 83% of its kinetic energy on Cu and 14% on O; and the lowest mode of the waves that double the cell, at the zone-boundary point q = (1, 0, 0), is 35 cm⁻¹, with 50% of its kinetic energy on Cu and 49% on O (37% on O2 and 12% on O1). Under 40 cm⁻¹ the fit can be off by tens of cm⁻¹, and can hide a weak instability. A mode can be low because its atoms are heavy, so these shares needn't show which atom is held most loosely.", "A separate calculation of its harmonic spectrum, by frozen waves, found no imaginary mode at its own wavevectors.", "The remaining notes are on the crystal's structure and ground state.", "The crystal lies 6 meV per atom above another structure of this formula, a measured one (COD 9009830) in space group Pnma.", "Without a U, the gap in r²SCAN of a compound with moments on an open d shell can be several times too narrow."]}, "run_times": {"this_property": ["Drawing of randomly displaced supercells: 2 s on 4 vCPUs (Intel Xeon).", "r²SCAN single point, 122 runs (spin-polarised): from 8 s (48 atoms, 2×2×2 k-mesh) to 34 s (36 atoms, 45 k-points) on 16 vCPUs, summing to 30 min.", "PBEsol+U single point, 4 runs (12 atoms, spin-polarised): from 6 s to 8 s (both of those: 32 k-points, light settings) on 4 vCPUs (AMD EPYC), summing to 29 s.", "PBEsol+U single point (12 atoms, 256 k-points, spin-polarised): 14 s on 16 vCPUs (AMD EPYC).", "PBEsol+U search for the lowest filling of the orbitals, 2 runs (12 atoms, 18 k-points, spin-polarised, light settings): 5 s each on 4 vCPUs (AMD EPYC).", "PBEsol+U relaxation (12 atoms, 63 k-points, spin-polarised, 7 steps): 13 s on 16 vCPUs (AMD EPYC).", "PBEsol+U single point with band energies, 2 runs (12 atoms, 256 k-points, spin-polarised): 11 s (bands at 235 k-points) and 18 s (bands at 144 k-points) on 16 vCPUs (AMD EPYC).", "PBEsol+U DFPT permittivity and Born charges with their ground state (12 atoms, 100 k-points, further k-points of its own for the field's response, spin-polarised): 25 s on 16 vCPUs (AMD EPYC).", "phono3py and FourPhonon, phonon Boltzmann transport with three-phonon scattering and randomly sampled four-phonon processes, after a fit of force constants to given forces (12 atoms, 630 three-phonon q-points): 4.3 min on 16 vCPUs (Intel Xeon).", "Together these used 9.5 vCPU-hours."]}}